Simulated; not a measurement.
{"formula": "FeZr3F15", "space_group": "R-3c", "property": "dielectric response", "method": {"name": "r²SCAN+U (U = 2.5 eV on Fe) finite displacements for the vibrations and the Born charges, by forces and Berry phases, and HSE06 perturbation theory for the electronic permittivity, at 0 K, in its magnetic order", "program": "dft", "known_error": "In our tests of this method on magnetic insulators in which HSE06 gave a value, most of them with a U, the electronic permittivity was typically 5% from the measured one (12 crystals, whose mean errors reached 10%), and the static one typically 7% (15, many measured at room temperature, whose mean errors reached 21%)."}, "notes": ["Perturbation theory here doesn't take r²SCAN with spin, so the electronic permittivity is HSE06's, on the same structure.", "The indices and the reflectance, at normal incidence, hold well below the gap and above the vibrations, and the polarisability is by Clausius and Mossotti's relation. A single permittivity is a mean over directions, and the single index and the reflectance follow from the mean electronic permittivity. The principal indices are listed lowest first, and the birefringence is their spread.", "Tensors have x along a and y in the plane of a and b, and a Born tensor is that of the atom at its site's listed position, with a row for each direction of the field. An element's sites are numbered in the structure's order.", "The listed frequencies are harmonic, at Γ and transverse, with each degenerate set given once. Stability away from Γ wasn't calculated.", "The remaining notes are on the crystal's structure and ground state.", "In our tests on five chlorides and bromides, the gap in r²SCAN with a U was up to 1.5 eV too narrow. We have tested no fluoride, whose gap may be several eV too narrow.", "r²SCAN+U can choose the wrong magnetic order, or give one to a crystal that really has none."], "caution": "The crystal's structure or ground state is in some doubt; see the notes after the results.", "structure": {"cell": {"a": 11.95, "c": 11.059}, "sites": [["Fe", "6a", 0, 0, 0.25], ["Zr", "18e", 0.432, 0, 0.25], ["F", "18e", 0.7077, 0, 0.25], ["F", "36f", 0.0579, 0.4808, 0.6227], ["F", "36f", 0.0734, 0.155, 0.1486]], "relaxed_in": "r²SCAN+U (U = 2.5 eV on Fe)", "starting_structure": "a guess, made by putting other elements into another crystal's structure, and relaxing or resizing it with learned potentials"}, "values": {"static_permittivity": 11.0, "electronic_permittivity": 2.62, "ionic_permittivity": 8.36, "refractive_index": 1.62, "principal_refractive_indices": [1.617, 1.618, 1.618], "birefringence": 0.001, "reflectance_below_the_gap": 0.056, "electronic_polarisability_Å3_per_formula_unit": 19.1, "static_permittivity_tensor": [[11.7, 0, 0], [0, 11.7, 0], [0, 0, 9.61]], "electronic_permittivity_tensor": [[2.62, 0, 0], [0, 2.62, 0], [0, 0, 2.62]], "born_charges_e": [{"site": "Fe", "mean": 3.77, "tensor": [[3.9, 0, 0], [0, 3.9, 0], [0, 0, 3.53]]}, {"site": "Zr", "mean": 5.42, "tensor": [[5.34, 0, 0], [0, 5.4, -0.27], [0, -0.14, 5.52]]}, {"site": "F1", "mean": -1.36, "tensor": [[-0.72, 0, 0], [0, -1.15, -0.88], [0, -0.85, -2.23]]}, {"site": "F2", "mean": -1.36, "tensor": [[-1.5, 0.82, 0.62], [0.78, -1.42, -0.54], [0.61, -0.55, -1.18]]}, {"site": "F3", "mean": -1.3, "tensor": [[-0.8, -0.31, 0.15], [-0.3, -2.03, 0.75], [0.15, 0.74, -1.05]]}], "infrared_active_frequencies_cm-1": [93, 96, 143, 145, 166, 203, 206, 210, 215, 230, 245, 247, 251, 260, 264, 318, 328, 343, 359, 377, 397, 417, 431, 447, 466, 471, 473, 607], "permittivity_that_each_adds": [0.01, 0.06, 0.41, 0.01, 0.0, 0.24, 1.0, 0.6, 0.03, 2.51, 0.06, 0.14, 0.21, 0.06, 1.21, 0.02, 0.0, 0.06, 0.09, 0.03, 0.0, 0.06, 0.09, 0.13, 0.03, 0.84, 0.47, 0.0], "other_optical_frequencies_cm-1": [68, 78, 92, 121, 125, 127, 136, 136, 146, 179, 200, 206, 210, 214, 218, 221, 235, 245, 247, 258, 260, 269, 277, 305, 305, 306, 321, 325, 360, 362, 387, 388, 393, 400, 407, 421, 433, 437, 446, 455, 461, 482, 531, 566, 630, 648], "highest_polar_longitudinal_frequency_cm-1": 662}, "ground_state": {"method": "r²SCAN+U", "program": "dft", "energy_above_hull_meV_per_atom": 5, "magnetic_order": "ferromagnetic", "kind_of_order_is_decided_in_this_method": false}, "notes_on_the_results": {"notes": ["Of the 8.36 that the ions add to the mean permittivity, 2.51 comes from the vibration at 230 cm⁻¹ (kinetic energy 66% F and 34% Zr), 1.21 from that at 264 cm⁻¹ (64% F, 18% Fe and 18% Zr) and 1.00 from that at 206 cm⁻¹ (59% F, 26% Fe and 14% Zr). The lowest vibration that adds 0.1 or more is at 143 cm⁻¹ (62% F and 36% Zr), and adds 0.41. The polar vibrations' mean frequency, weighted by what each adds and taken over inverse squares, is 239 cm⁻¹. That leaves out those under 143 cm⁻¹, which together add only 0.07.", "The lowest optical vibration's kinetic energy is 51% F, 29% Zr and 20% Fe, and the highest one's 97% F.", "The structure's symmetry forbids piezoelectricity.", "For comparison, the crystal was relaxed again and calculated wholly in PBEsol, with a U of 3.5 eV on Fe. Its volume there is 0.2% smaller. Its gap on the k-mesh is then 3.37 eV. That gives a mean electronic permittivity of 2.99 and a static one of 12.4, with the lowest vibration at 67 cm⁻¹. That relaxation, and any run in PBEsol with phonons or Berry phases, count in this record's times, but not in its values.", "The remaining notes are on the crystal's structure and ground state.", "The magnetic order is undecided, since the lowest states are too close to rank with confidence."]}, "run_times": {"this_property": ["r²SCAN+U finite-difference Γ-point phonons with their ground state (38 atoms, 3×3×3 k-mesh, spin-polarised): 8.4 min on 16 vCPUs (Intel Xeon).", "r²SCAN+U single point with Berry-phase polarisation (38 atoms, 3×3×3 k-mesh, spin-polarised): 28 s on 4 vCPUs (AMD EPYC).", "r²SCAN+U single point with Berry-phase polarisation, 21 runs (38 atoms, 3×3×3 k-mesh, spin-polarised): 16 to 51 s each on 16 vCPUs, summing to 12 min.", "HSE06 single point (38 atoms, 2×2×2 k-mesh, spin-polarised): 37 s on 16 vCPUs (Intel Xeon).", "HSE06 DFPT permittivity and Born charges with their ground state (38 atoms, 2×2×2 k-mesh, further k-points of its own for the field's response, spin-polarised): 6.5 min on 32 vCPUs (Intel Xeon).", "PBEsol+U single point (38 atoms, 3×3×3 k-mesh, spin-polarised): 20 s on 4 vCPUs (AMD EPYC).", "PBEsol+U single point (38 atoms, 100 k-points, spin-polarised): 15 s on 16 vCPUs (AMD EPYC).", "PBEsol+U relaxation (38 atoms, 3×3×3 k-mesh, spin-polarised, 5 steps): 14 s on 16 vCPUs (AMD EPYC).", "PBEsol+U single point with band energies, 2 runs (38 atoms, 100 k-points, spin-polarised): 28 s (bands at 30 k-points) and 29 s (bands at 25 k-points) on 16 vCPUs (AMD EPYC).", "PBEsol+U DFPT Γ-point phonons, permittivity and Born charges with their ground state (38 atoms, 3×3×3 k-mesh, further k-points of its own for the field's response, spin-polarised): 4.2 min on 16 vCPUs (Intel Xeon).", "Together these used 11 vCPU-hours."]}}